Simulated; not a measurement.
{"material": "amorphous Ge₁₈Se₄₉Te₂₂S₁₁", "family": "selector and phase-change alloys", "design": {"base": "Se", "second": "S", "second_percent": 11, "third": "Te", "third_percent": 22, "fourth": "Ge", "fourth_percent": 18}, "nominal_atomic_percent": {"Ge": 18.0, "S": 11.0, "Se": 49.0, "Te": 22.0}, "method": "One cell of this glass, which learned potentials quenched from the melt and DFT then relaxed. One cell's values scatter about the glass's. The melts were cooled under a load, which was chosen to bring six trial glasses near their measured densities. So fast a quench leaves more disorder than a real glass has, and the composition may really crystallise or unmix. VASP then calculated the cells in r²SCAN+rVV10 at one k-point, without spin. A cell counts as relaxed if no force is over 0.15 eV/Å. A learned potential proposes how the ions follow a strain or a field, and directions in which it slides are pinned. That can leave one cell's modulus a fifth too high. The moduli are Voigt's averages, an upper bound. Neighbours are counted within 0.4 Å of the sum of their covalent radii but not across four-membered rings, and their means are over the atoms. The mean bond length averages each kind of bond's median. The formation energy is from the elements' crystals and molecules, whose runs had their own cutoff and k-meshes, with no correction. The electrons' responses are plain r²SCAN's. The spectrum is of independent electrons on a finer mesh, with the empty bands raised by HSE06's shift. Tauc's line is fitted where α is 100,000 to 400,000 per cm. The index is at 1550 nm, from that spectrum alone. The index leaves out the defects' absorption, below the Tauc gap or under 0.25 eV in r²SCAN. A nearly gapless cell's index can be a fifth from the others'.", "check_against_measurements": {"summary": "Against measurements on chalcogenide films and glasses, this method's mean error, and its root-mean-square error in a change, were: density 3% low and 4% (32 cases, and 1 with no value); Young's modulus 14% low and 20% (32 cases); index 7% high and 11% (18 cases); dielectric constant κ 4% high and 24% (8 cases, and 2 with no value); Tauc gap 22% low and 29% (27 cases). Over amorphous materials of all sorts, they were 1% high and 2% for 50 bond lengths, and 1% high and 13% for 53 coordination numbers. Between like materials the Tauc gap did no better than predicting no change. There were too few cases to judge dielectric constant κ. No formation energy or thermal conductivity was compared.", "properties": {"density": {"bar": "met", "least_change_taken_as_resolved": "10%"}, "Young's modulus": {"bar": "missed, with an error in a change of 20%, against a bar of 13% and 44% for predicting no change", "least_change_taken_as_resolved": "22%"}, "refractive index": {"bar": "missed, with an error in a change of 11%, against a bar of 3.5% and 22% for predicting no change", "least_change_taken_as_resolved": "13%"}, "mean bond length": {"bar": "missed, with an error in a change of 2.7% among films, against a bar of 2% and 22% for predicting no change", "least_change_taken_as_resolved": "4%"}, "mean coordination number": {"bar": "missed, with an error in a change of 13% (15% among films), against a bar of 10% and 69% for predicting no change", "least_change_taken_as_resolved": "17%"}}, "failed": {"Tauc gap, between like materials": "an error in a change of 29%, against a bar of 9% and 24% for predicting no change"}}, "atoms_in_the_cell": {"Ge": 18, "S": 11, "Se": 49, "Te": 22}, "density_g_per_cm3": 4.395, "youngs_modulus_gpa": 15.91, "mean_coordination": 2.38, "mean_bond_length_angstrom": 2.43, "formation_energy_ev_per_atom": -0.086, "bulk_modulus_gpa": 13.295, "shear_modulus_gpa": 6.116, "failures": [], "structure_from_the_learned_potential": {"cubic_cell_side_angstrom": 14.664, "positions_angstrom": {"Ge": [[10.389, 9.84, 3.066], [1.962, 8.252, 0.747], [4.896, 11.979, 12.793], [12.546, 13.078, 11.276], [2.643, 3.002, 11.821], [12.065, 13.09, 0.237], [12.813, 7.699, 9.103], [0.537, 0.591, 10.156], [3.405, 6.227, 12.782], [9.392, 12.168, 5.581], [0.642, 5.508, 10.595], [4.003, 0.002, 10.743], [10.086, 3.828, 3.406], [12.747, 3.062, 10.735], [3.502, 10.589, 7.599], [9.786, 0.743, 1.484], [3.33, 11.353, 1.39], [10.744, 9.021, 6.366]], "S": [[11.055, 11.64, 4.201], [2.228, 4.105, 9.932], [3.911, 7.491, 14.568], [2.629, 4.285, 13.649], [13.881, 2.072, 9.095], [7.7, 7.919, 1.85], [9.453, 1.667, 3.467], [12.006, 0.471, 1.153], [13.02, 11.744, 1.787], [1.645, 11.145, 6.408], [10.814, 4.616, 1.481]], "Se": [[5.373, 5.831, 11.646], [10.891, 0.044, 10.8], [8.669, 10.186, 6.683], [12.907, 0.827, 5.01], [12.864, 10.123, 6.411], [13.595, 9.88, 8.639], [3.071, 13.499, 12.6], [2.149, 8.208, 3.081], [3.207, 13.71, 1.703], [5.249, 12.138, 7.063], [10.593, 7.847, 4.315], [1.617, 10.5, 0.02], [11.724, 4.356, 5.089], [12.393, 7.586, 11.429], [4.462, 5.115, 5.745], [8.245, 4.898, 4.484], [2.016, 13.181, 5.671], [11.098, 4.674, 10.084], [5.47, 11.36, 0.377], [6.482, 3.635, 3.674], [5.978, 13.552, 9.99], [10.57, 13.532, 7.228], [4.794, 2.131, 11.405], [10.808, 7.24, 7.906], [13.789, 13.191, 13.289], [13.877, 4.513, 12.207], [0.07, 6.974, 0.165], [8.132, 10.036, 2.222], [2.368, 2.559, 4.431], [12.171, 9.768, 1.424], [1.012, 1.329, 12.381], [11.274, 11.109, 11.469], [14.279, 5.932, 8.498], [2.691, 10.845, 9.831], [2.528, 0.318, 8.898], [8.857, 13.211, 1.573], [9.103, 1.815, 14.12], [1.669, 7.408, 11.582], [0.902, 3.766, 5.744], [14.398, 13.033, 9.817], [6.109, 7.456, 3.445], [9.901, 12.487, 14.187], [7.46, 5.216, 0.167], [7.705, 13.395, 4.541], [4.179, 8.476, 6.834], [11.787, 1.589, 12.303], [3.438, 10.268, 3.51], [6.823, 13.262, 12.169], [12.818, 13.723, 6.506]], "Te": [[4.765, 7.117, 9.256], [8.246, 9.766, 10.066], [9.228, 5.536, 12.916], [4.421, 12.927, 4.74], [5.375, 3.892, 7.822], [2.23, 6.066, 6.36], [8.101, 1.88, 9.452], [6.816, 2.828, 14.3], [11.388, 2.373, 6.565], [9.351, 4.038, 8.322], [4.42, 9.809, 11.385], [0.75, 14.426, 2.028], [14.444, 5.896, 2.531], [7.846, 0.6, 6.885], [9.743, 8.033, 13.799], [1.561, 2.371, 1.958], [13.128, 3.695, 1.595], [7.622, 9.43, 12.708], [7.489, 7.356, 8.959], [5.14, 1.321, 6.822], [13.351, 9.775, 12.195], [5.083, 5.468, 2.386]]}}, "structure_relaxed_by_dft": {"cubic_cell_side_angstrom": 14.658, "positions_angstrom": {"Ge": [[10.208, 9.738, 2.933], [2.066, 8.344, 0.856], [5.005, 12.035, 12.716], [12.484, 13.303, 11.284], [2.59, 3.208, 12.054], [12.06, 12.845, 0.298], [12.852, 7.84, 9.061], [0.589, 0.811, 10.209], [3.385, 6.454, 12.815], [9.628, 12.179, 5.398], [0.709, 5.765, 10.635], [4.021, 0.216, 10.949], [10.026, 3.745, 3.605], [12.831, 3.303, 10.793], [3.378, 10.704, 7.58], [9.997, 0.525, 1.773], [3.594, 11.583, 1.446], [10.845, 8.999, 6.252]], "S": [[11.139, 11.558, 3.868], [2.266, 4.252, 10.107], [3.979, 7.698, 14.586], [2.52, 4.583, 13.802], [13.935, 2.307, 9.119], [7.305, 7.869, 2.374], [9.661, 1.53, 3.737], [12.191, 14.633, 1.652], [12.976, 11.024, 1.322], [1.622, 11.328, 6.253], [10.306, 4.886, 1.716]], "Se": [[5.304, 6.041, 11.634], [10.878, 0.377, 11.027], [8.844, 10.284, 6.606], [13.389, 1.108, 4.986], [13.003, 10.015, 6.256], [13.427, 10.084, 8.57], [3.125, 13.505, 12.675], [2.283, 8.112, 3.223], [3.377, 13.943, 1.726], [5.258, 12.112, 6.976], [10.579, 7.792, 4.238], [1.662, 10.686, 0.438], [11.802, 4.459, 5.033], [12.197, 7.773, 11.342], [3.325, 4.599, 6.741], [8.091, 4.666, 4.718], [2.033, 13.356, 5.597], [11.008, 4.773, 10.27], [5.627, 11.378, 0.289], [6.372, 3.352, 3.93], [6.013, 13.871, 10.068], [10.945, 13.462, 6.999], [4.76, 2.304, 11.85], [10.927, 7.225, 7.798], [13.73, 13.246, 13.295], [13.907, 4.813, 12.249], [0.038, 7.337, 0.131], [7.893, 9.98, 2.34], [2.836, 3.097, 2.54], [11.514, 9.451, 0.93], [1.016, 1.434, 12.476], [11.141, 11.377, 11.338], [14.502, 6.201, 8.485], [2.694, 11.086, 9.817], [2.646, 0.584, 9.031], [8.768, 13.153, 1.601], [9.577, 1.768, 14.485], [1.684, 7.688, 11.616], [2.675, 1.782, 4.421], [14.358, 13.298, 9.816], [6.101, 7.693, 4.283], [9.849, 12.56, 14.175], [6.798, 4.384, 0.318], [7.829, 13.458, 4.563], [3.691, 8.516, 6.855], [12.089, 1.792, 12.436], [3.997, 10.675, 3.65], [6.933, 13.407, 12.183], [13.139, 13.749, 6.158]], "Te": [[4.566, 7.277, 9.137], [8.397, 9.535, 9.989], [8.453, 4.98, 13.054], [4.503, 12.985, 4.684], [5.247, 3.416, 8.073], [1.403, 3.007, 6.279], [7.991, 2.095, 9.394], [7.045, 1.931, 14.357], [11.805, 2.52, 6.612], [9.576, 4.079, 8.276], [4.609, 9.984, 11.135], [0.835, 14.327, 2.043], [14.197, 5.911, 2.266], [8.11, 0.554, 6.968], [9.373, 7.402, 13.772], [0.957, 2.135, 0.938], [12.546, 4.033, 1.198], [7.729, 9.321, 12.644], [7.318, 7.294, 8.796], [5.753, 1.675, 5.958], [13.166, 9.96, 12.102], [4.145, 6.347, 3.536]]}}, "run_times": ["melt and quench on a learned NEP in LAMMPS, and an anneal on PET-MAD-S 1.6, 6 runs (100 atoms): 700 to 916 s each on 4 vCPUs (AMD EPYC, Intel Xeon).", "r²SCAN+rVV10 relaxation in VASP, 6 runs (100 atoms): 911 to 3,600 s each on 16 vCPUs (AMD EPYC, Intel Xeon).", "r²SCAN response to a field in VASP, 3 runs (100 atoms): 2,298 to 3,176 s each on 16 vCPUs (AMD EPYC, Intel Xeon).", "r²SCAN+rVV10 force constants in VASP, 3 runs (100 atoms): 703 to 890 s each on 16 vCPUs (AMD EPYC, Intel Xeon).", "r²SCAN+rVV10 elastic constants in VASP, 6 runs (100 atoms): 1,011 to 1,523 s each on 16 vCPUs (AMD EPYC, Intel Xeon).", "HSE06 levels in VASP, 4 runs (100 atoms): 265 to 299 s each on 16 vCPUs (AMD EPYC).", "r²SCAN optical spectrum in VASP, 4 runs (100 atoms): 673 to 1,048 s each on 16 vCPUs (AMD EPYC, Intel Xeon).", "r²SCAN response to a field in VASP, with no result: 131 s on 16 vCPUs (AMD EPYC)."]}